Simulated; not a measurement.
{"formula": "AuPaI6", "space_group": "P-1", "property": "Bader charges", "method": {"name": "r²SCAN+rVV10, with Bader's analysis of the density", "program": "our DFT code", "known_error": "In our tests on over 100 crystals, our DFT code's and VASP's mean charges of an element differed by 0.01 e in the median, and by about 0.3 e at most, in perchlorates, where our DFT code's match a calculation with all the electrons."}, "notes": ["Sites are numbered by element in the order of the structure's list, and are given only where an element's atoms differ by 0.05 e or more.", "A Bader charge is not an oxidation state: in a salt it's usually smaller, and in an alloy it also counts how the atoms share the space.", "Our own script averages the atoms' charges, and gives any maximum of the density on a bond between two like atoms of a non-metal or metalloid to those atoms.", "The values leave out spin–orbit coupling.", "The remaining notes are on the crystal's structure and ground state.", "Few compounds of Pa have been made, so a missing competing phase is likelier than usual.", "Where empty 5f levels set the gap, that in r²SCAN+rVV10 can be far narrower than a hybrid functional's, and we haven't tested it against measurement.", "With spin–orbit coupling a gap in r²SCAN+rVV10 is usually too narrow, so it needn't be nearer the real one than the gap without."], "structure": {"cell": {"a": 7.316, "b": 7.244, "c": 8.066, "alpha": 113.19, "beta": 93.58, "gamma": 118.81}, "sites": [["Au", "1a", 0, 0, 0], ["Pa", "1d", 0.5, 0, 0], ["I", "2i", 0.0976, 0.8276, 0.6977], ["I", "2i", 0.2518, 0.8149, 0.2287], ["I", "2i", 0.4313, 0.5332, 0.7635]], "relaxed_in": "r²SCAN+rVV10", "starting_structure": "a calculated one from the Alexandria database"}, "values": {"mean_charges_e": {"Au": 0.0, "Pa": 2.13, "I": -0.35}, "charges_of_unlike_sites_e": {"I1": -0.23, "I2": -0.42, "I3": -0.42}, "mean_basin_volumes_Å3": {"Au": 27.9, "Pa": 20.7, "I": 46.4}}, "ground_state": {"method": "r²SCAN+rVV10", "program": "our DFT code", "energy_above_hull_meV_per_atom": 12, "magnetic_order": "none"}, "run_times": {"this_property": ["Our DFT code, r²SCAN+rVV10 single point with Bader charges (8 atoms, 5×5×5 k-mesh): 25 s on 16 vCPUs (Intel Xeon)."]}}